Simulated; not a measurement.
{"formula": "C9H14BrNO", "space_group": "Cc", "property": "Bader charges", "method": {"name": "r²SCAN+rVV10, with Bader's analysis of the density", "program": "our DFT code", "known_error": "In our tests on over 100 crystals, our DFT code's and VASP's mean charges of an element differed by 0.01 e in the median, and by about 0.3 e at most, in perchlorates, where our DFT code's match a calculation with all the electrons."}, "notes": ["Sites are numbered by element in the order of the structure's list, and are given only where an element's atoms differ by 0.05 e or more.", "A Bader charge is not an oxidation state: in a salt it's usually smaller, and in an alloy it also counts how the atoms share the space.", "Our own script averages the atoms' charges, and gives any maximum of the density on a bond between two like atoms of a non-metal or metalloid to those atoms.", "The remaining notes are on the crystal's structure and ground state.", "In a crystal of molecules, the gap in r²SCAN+rVV10 was typically 35 to 45% narrower than by G₀W₀ in our tests."], "structure": {"cell": {"a": 5.888, "b": 18.571, "c": 8.048, "beta": 95.32}, "sites": [["C", "4a", 0, 0.0514, 0], ["C", "4a", 0.0279, 0.3036, 0.0599], ["C", "4a", 0.1355, 0.1594, 0.4135], ["C", "4a", 0.1614, 0.1052, 0.2716], ["C", "4a", 0.1579, 0.0969, 0.9025], ["C", "4a", 0.3371, 0.1391, 0.175], ["C", "4a", 0.3462, 0.2074, 0.4178], ["C", "4a", 0.3833, 0.114, 0.0072], ["C", "4a", 0.4435, 0.4105, 0.659], ["H", "4a", 0.081, -0.0006, 0.0327], ["H", "4a", 0.0735, 0.1473, 0.8622], ["H", "4a", 0.1197, 0.1339, 0.5336], ["H", "4a", 0.1849, 0.2752, 0.0404], ["H", "4a", 0.1967, 0.0691, 0.7888], ["H", "4a", 0.2301, 0.0537, 0.3214], ["H", "4a", 0.3041, 0.2648, 0.4192], ["H", "4a", 0.328, 0.4428, 0.7279], ["H", "4a", 0.3435, 0.4605, 0.4208], ["H", "4a", 0.3555, 0.3595, 0.6282], ["H", "4a", 0.4852, 0.1539, 0.9474], ["H", "4a", 0.4622, 0.2121, 0.6766], ["H", "4a", 0.4855, 0.0645, 0.0202], ["H", "4a", 0.4819, 0.3084, 0.883], ["O", "4a", 0.098, 0.2664, 0.7078], ["N", "4a", 0.4378, 0.1933, 0.2537], ["Br", "4a", 0.1186, 0.4055, 0.0871]], "relaxed_in": "r²SCAN+rVV10", "starting_structure": "a measured one from the Crystallography Open Database"}, "values": {"mean_charges_e": {"C": 0.11, "H": 0.04, "O": -0.65, "N": -0.61, "Br": -0.18}, "charges_of_unlike_sites_e": {"C1": 0.02, "C2": -0.04, "C3": 0.01, "C4": 0.06, "C5": 0.01, "C6": 0.53, "C7": 0.31, "C8": 0.03, "C9": 0.01, "H1": -0.01, "H2": 0.03, "H3": 0.05, "H4": 0.1, "H5": 0.0, "H6": 0.02, "H7": 0.06, "H8": 0.0, "H9": 0.0, "H10": 0.03, "H11": 0.03, "H12": 0.1, "H13": 0.03, "H14": 0.04}, "mean_basin_volumes_Å3": {"C": 8.0, "H": 6.2, "O": 16.0, "N": 8.9, "Br": 35.2}}, "ground_state": {"method": "r²SCAN+rVV10", "program": "our DFT code", "energy_above_hull_meV_per_atom": 224, "magnetic_order": "none"}, "notes_on_the_results": {"notes": ["The remaining notes are on the crystal's structure and ground state.", "Its volume ends 7% smaller than in the measured structure from which it began. The calculation leaves out thermal and zero-point expansion."]}, "run_times": {"this_property": ["Our DFT code, r²SCAN+rVV10 single point with Bader charges (52 atoms, 108 k-points): 30 s on 16 vCPUs (AMD EPYC)."]}}